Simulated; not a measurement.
{"formula": "Ca2Co2As2N", "space_group": "C2/m", "property": "magnetic ground state among collinear orders", "method": {"name": "r²SCAN", "program": "dft", "known_error": "On metals of V to Ni other than oxides and halides in our tests, it told rightly whether a magnet has a net moment or is an antiferromagnet in 82 of 96, made strong magnets' net moments 14% too large on average, and gave moments to 13 of 22 that have no magnetic order. Its competing phases and elements may have used any of our builds. Put on one zero, their energies agreed within 0.13 meV per atom in nine of ten, but about one magnetic run in fifty ended in another state."}, "notes": ["The moments are spins alone, and a site's is that within a sphere whose radius is about 0.4 of its atom's shortest bond.", "Plain r²SCAN's moments in the antiferromagnetic metals that we tested were about right where the measured ones are large, but 1 to 2 μB too high where those are about 2 μB or less. Plain r²SCAN also gives moments, small or large, to many metals that have no magnetic order."], "caution": "Some of these results are doubtful; see the notes after them.", "values": {"magnetic_order": "antiferromagnetic", "kind_of_order_is_decided_in_this_method": true, "net_moment_μB_per_formula_unit": 0.0, "site_moments_μB": {"Co": [1.37, -1.37]}, "list_of_orders": [{"order": "the ground state's order (spins opposed in half of the Co–Co pairs at 2.87 Å, all at 3.57 Å, none at 6.03 Å and all at 6.39 Å)", "energy_meV_per_magnetic_atom": -19.0}, {"order": "spins opposed in none of the Co–Co pairs at 2.87 Å, all at 3.57 Å, all at 6.03 Å and all at 6.39 Å", "energy_meV_per_magnetic_atom": -18.7}, {"order": "spins opposed in half of the Co–Co pairs at 2.87 Å, all at 3.57 Å, all at 6.03 Å and none at 6.39 Å", "energy_meV_per_magnetic_atom": -18.4}, {"order": "spins opposed in half of the Co–Co pairs at 2.87 Å, all at 3.57 Å, all at 6.03 Å and all at 6.39 Å", "energy_meV_per_magnetic_atom": -18.2}, {"order": "parallel spins (0.9 μB on Co)", "energy_meV_per_magnetic_atom": 0}]}, "structure": {"cell": {"a": 10.981, "b": 3.791, "c": 6.823, "beta": 123.73}, "sites": [["Ca", "4i", 0.4456, 0, 0.7101], ["Co", "4i", 0.1809, 0, 0.0633], ["As", "4i", 0.1789, 0, 0.7166], ["N", "2a", 0, 0, 0]], "relaxed_in": "r²SCAN", "starting_structure": "a calculated one from the Alexandria database"}, "ground_state": {"method": "r²SCAN", "program": "dft", "energy_above_hull_meV_per_atom": 9}, "notes_on_the_results": {"notes": ["By their coarse meshes of k-points, the list's energies can be several meV off.", "Spins are opposed in half of the Co–Co pairs at 2.85 Å and in all at 3.57 Å. The spins form (110) layers 1.3 to 2.2 Å apart, two up and two down. The pairs that N bridges at over 140° are Co–N–Co at 3.57 Å (180°), all opposed.", "This is the lowest state found from 14 collinear starts. The list's distances and energies, per Co, are from rougher runs with fewer k-points, on the structure relaxed from parallel spins. With the two compared states relaxed and with the full k-points, this state lies 46 meV per Co below parallel spins. The list leaves out further states, from −17.2 up.", "By our own fit to the orders' energies, the couplings compete. So a non-collinear order, which this search leaves out, may be lower.", "In its magnetic order, a distortion strains the crystal by up to 0.8% and shifts atoms by up to 0.04 Å, which is averaged out in the structure that is given."]}}